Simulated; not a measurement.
{"formula": "AgOCN", "space_group": "P2_1/m", "property": "quasiparticle band gap", "method": {"name": "G₀W₀ from r²SCAN with the DFT code's correction for the incomplete basis, without phonons or spin–orbit coupling, but for the values that name the coupling", "program": "The DFT code, with the basis correction from", "known_error": "In our tests on 29 compounds of Ag, G₀W₀ from r²SCAN with the basis correction and the self-energy's diagonal alone missed 16 measured band gaps by 0.2 eV on average (by 7% in the median) and by 0.4 at worst, and was too wide in 4 and too narrow in 12. It lay from 0.27 eV below to 0.70 eV above the 13 measured optical gaps, which excitons can lower, and differed from them by 9% in the median. Spin–orbit coupling was included in those tests."}, "notes": ["For the gap with spin–orbit coupling, each band edge is moved as the coupling moves it in r²SCAN.", "Excitons absorb light below this gap: by some tens of meV in a covalent semiconductor, by up to several tenths of an eV in an oxide, and by 1 to 4 eV where molecular ions or separate groups, such as NO₂⁻ or VO₄³⁻, hold them.", "Coordinates of k are in the reciprocal axes of the conventional cell."], "caution": "The crystal's structure or ground state is in some doubt; see the notes after the results.", "structure": {"cell": {"a": 3.275, "b": 6.113, "c": 5.605, "beta": 86.41}, "sites": [["Ag", "2a", 0, 0, 0], ["C", "2e", 0.3186, 0.25, 0.4239], ["O", "2e", 0.4402, 0.25, 0.6191], ["N", "2e", 0.2045, 0.25, 0.2248]], "relaxed_in": "r²SCAN+rVV10", "starting_structure": "a measured one from the Crystallography Open Database"}, "values": {"band_gap_eV": 5.39, "gap_type": "indirect", "valence_top_at": "near k = (0.38, 0, −0.21)", "conduction_bottom_at": "Γ", "least_direct_gap_eV": 5.58, "least_direct_gap_at": "Γ", "numerical_error_eV": 0.25, "quasiparticle_weight_at_valence_top": 0.79, "quasiparticle_weight_at_conduction_bottom": 0.82, "gap_between_the_same_states_in_r²SCAN_eV": 3.36, "gap_between_the_same_states_with_bare_exchange_eV": 11.7, "band_gap_with_spin_orbit_eV": 5.37, "least_direct_gap_with_spin_orbit_eV": 5.56}, "ground_state": {"method": "r²SCAN+rVV10", "program": "dft", "energy_above_hull_meV_per_atom": 241, "band_gap_eV": 3.31, "magnetic_order": "none"}, "notes_on_the_results": {"notes": ["G₀W₀ starts from r²SCAN without rVV10, whose gap on this structure is 3.36 eV.", "On 64 k-points, with the screening and the empty bands cut off at 100 eV, G₀W₀'s gap is an unconverged 5.04 eV between the final edge states. Extrapolating the mesh, from 32 and 64 points, changes that by 0.00 eV. The DFT code's own correction for the incomplete basis, taken from two further runs on that finer mesh, one without it and one with it and with the program's own choice of bands and screening cutoff, changes it by +0.35 eV. An edge lies between the mesh's points, where the correction is interpolated. The numerical error is about ±0.25 eV, mostly from the basis. The basis's share of that error isn't measured for this crystal, but is taken as 40% of the correction, and at least 0.25 eV.", "The compact d levels of Ag converge very slowly with the basis in GW, so where they form a band edge, the gap rests on the DFT code's correction for that basis, and may be off by a few tenths of an eV.", "Spin–orbit coupling changes r²SCAN's gap by under 0.02 eV.", "As is usual, this G₀W₀ takes only the self-energy's diagonal, and linearises the quasiparticle equation. The weights Z are from the runs without the basis correction.", "The DFT code gives the quasiparticle levels and their correction for the basis, and our own scripts extrapolate them in k-points and interpolate them onto a denser mesh of k-points.", "The remaining notes are on the crystal's structure and ground state.", "Its volume ends 6% smaller than in the measured structure from which it began. The calculation leaves out thermal and zero-point expansion.", "Learned potentials relaxed some other structures of this formula and put them higher, and DFT didn't calculate them, so one may still be lower."]}, "run_times": {"this_property": ["G₀W₀@r²SCAN quasiparticle energies with their ground state (8 atoms, 32 k-points, 288 bands, 100 eV screening cutoff): 16 s on 4 vCPUs (AMD EPYC).", "G₀W₀@r²SCAN quasiparticle energies with their ground state (8 atoms, 64 k-points, 288 bands, 100 eV screening cutoff): 16 s on 16 vCPUs (Intel Xeon).", "r²SCAN+rVV10 single point with band energies, 2 runs (8 atoms, 84 k-points): 4 s (bands at 22 k-points) and 7 s (bands at 2 k-points) on 4 vCPUs.", "G₀W₀@r²SCAN quasiparticle energies without the basis correction, with their ground state (8 atoms, 64 k-points, 288 bands, 100 eV screening cutoff): 87 s on 4 vCPUs (Intel Xeon).", "G₀W₀@r²SCAN quasiparticle energies with the basis correction, with their ground state (8 atoms, 64 k-points, 197 bands, 100 eV screening cutoff): 1.7 min on 4 vCPUs (Intel Xeon).", "r²SCAN single point, 2 runs (8 atoms): 3 s (84 k-points) and 11 s (330 k-points) on 4 vCPUs (AMD EPYC).", "r²SCAN single point with band energies, 3 runs (8 atoms, 84 k-points): from 7 s (bands at 21 k-points) to 13 s (bands at 175 k-points) on 4 vCPUs, summing to 27 s.", "r²SCAN+SOC single point with band energies (8 atoms, 84 k-points, with a search for the band edges over many further k-points): 16 s on 4 vCPUs (AMD EPYC 9R45).", "Together these used 23 vCPU-minutes."]}}